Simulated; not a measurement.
{"formula": "RbTaWO6", "space_group": "Imma", "property": "refractive index and optical absorption", "method": {"name": "r²SCAN by independent particles, moved to HSE06's gap, without excitons, local fields, phonons or spin–orbit coupling", "program": "dft", "known_error": "In our tests on 54 crystals with direct gaps over 1.2 eV, it missed the refractive index measured below the gap by 3% on average, while Abbe numbers were about a quarter too high, and absorption near the edge was often only half the measured."}, "notes": ["If p, d or f levels of W form a band edge, spin–orbit coupling mixes them, which can brighten a weak or forbidden transition, though not one that parity forbids, and can shrink the spread between polarisations.", "The onsets share the error of HSE06's gap. In our tests on 35 oxides of early transition metals to which it gave over 4 eV, HSE06's gap was always wider than the measured one, mostly an edge of absorption, by 1.0 eV on average.", "Coordinates of k are in the reciprocal axes of the conventional cell.", "The remaining notes are on the crystal's structure and ground state.", "In a wide-gap oxide of Ti, V, Nb, Ta, Mo or W, the gap in r²SCAN is typically 0 to 15% below the measured edge of absorption, by our tests.", "With spin–orbit coupling a gap in r²SCAN is usually too narrow, so it needn't be nearer the real one than the gap without."], "caution": "Some of these results are doubtful; see the notes after them.", "values": {"refractive_index_at_long_wavelengths": 2.09, "electronic_permittivity": 4.39, "refractive_index_at_589_nm": 2.17, "refractive_index_at_589_nm_by_polarisation": {"along a": 2.17, "along b": 2.18, "along c": 2.18}, "birefringence_at_long_wavelengths": 0.013, "birefringence_at_589_nm": 0.011, "abbe_number": 19, "onset_of_direct_absorption_at_1_per_μm_eV": 4.42, "onset_above_band_gap_eV": 0.19, "onset_of_direct_absorption_at_10_per_μm_eV": 4.73, "direct_absorption_at_589_nm_per_μm": 0, "efficiency_of_an_ideal_solar_cell_0.5_μm_thick_by_direct_absorption_percent": 0.0}, "structure": {"cell": {"a": 7.292, "b": 7.346, "c": 10.375}, "sites": [["Rb", "4e", 0, 0.25, 0.6343], ["Ta", "4a", 0, 0, 0], ["W", "4c", 0.25, 0.25, 0.25], ["O", "4e", 0, 0.25, 0.308], ["O", "4e", 0, 0.25, 0.9349], ["O", "16j", 0.1905, 0.0673, 0.1275]], "relaxed_in": "r²SCAN", "starting_structure": "a calculated one from the Alexandria database"}, "ground_state": {"method": "r²SCAN", "program": "dft", "energy_above_hull_meV_per_atom": 10, "magnetic_order": "none"}, "notes_on_the_results": {"notes": ["Every transition is moved up by 0.97 eV, which makes the least direct gap 4.36 eV, as in HSE06. The band gap in HSE06 is 4.23 eV, and without phonons nothing is absorbed between the two.", "The transition across r²SCAN's least direct gap, at the zone-boundary point k = (0, 0, 1), is forbidden or nearly so: its Kane energy 2|p|²/m is under 0.01 eV. The first transition at that point whose mean Kane energy is 1 eV or more lies 0.40 eV higher.", "Some polarisation reaches 1 per μm at 4.39 eV, and at 4.50 eV all of them do, a spread of 0.12 eV. By axis, it is first reached at 4.50 eV along a, 4.39 eV along b and 4.42 eV along c.", "Up to 11 eV, the mean ε₂, smoothed by 0.1 eV, has peaks of 12 at 5.4 eV and 1.8 at 8.7 eV.", "Spin–orbit coupling, which is left out, narrows the least direct gap by 0.09 eV, and may move the onsets by as much.", "The remaining notes are on the crystal's structure and ground state.", "The crystal lies 10 meV per atom above another structure of this formula, one built by analogy with a form of RbWSbO₆, in space group Ima2."]}, "run_times": {"this_property": ["HSE06 single point with band energies (18 atoms, 3×3×3 k-mesh, bands at 7 k-points): 13 s on 16 vCPUs (AMD EPYC).", "r²SCAN single point with independent-particle optics (18 atoms, 72 k-points, 36-point k-mesh for the optics, 150 bands, k·p interpolation between the k-points): 2.3 min on 4 vCPUs (Intel Xeon).", "r²SCAN single point with independent-particle optics (18 atoms, 72 k-points, 1 k-point for the optics, 50 empty bands): 31 s on 4 vCPUs (Intel Xeon).", "Together these used 15 vCPU-minutes."]}}